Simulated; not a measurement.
{"formula": "YAu6Ga2", "space_group": "C2/m", "property": "relaxed structure and formation energy", "method": {"name": "r²SCAN", "program": "dft", "known_error": "On alloys and other crystals with few anions or none in our tests, it missed measured formation enthalpies by 0.05 eV per atom and volumes by 1.5% on average. Its competing phases and elements may have used any of our builds. Put on one zero, their energies agreed within 0.13 meV per atom in nine of ten, but about one magnetic run in fifty ended in another state."}, "notes": ["A learned potential took the relaxation's first steps, and DFT finished it. No distortion of lower symmetry was looked for, except any that an order of spins or orbitals brings, so the crystal may be unstable against one.", "The values with spin–orbit coupling rest on a further run, with no atom moved. All the others leave it out.", "The hull is built from a list of measured and predicted phases of these elements, in the same method. Most of those were relaxed by a learned potential and then loosely by DFT, which in a few left the potential's cell as it was.", "In our tests the cohesive energies of 22 transition metals missed by 0.4 eV per atom on average, and a compound carries its elements' errors in proportion.", "The states at the Fermi level are averaged over about 0.1 eV.", "A label such as Au1 counts that element's sites, in the structure's order.", "The formation energy is relative to hcp Y (ferromagnetic in r²SCAN, unlike the real metal; the moments lower that metal by about 40 meV per Y atom), fcc Au and α-Ga.", "Our list of phases has no other structure of this formula, so none was compared."], "values": {"formation_energy_eV_per_atom": -0.358, "energy_above_hull_meV_per_atom": 84, "cohesive_energy_eV_per_atom": 3.73, "band_gap_eV": 0.0, "states_at_fermi_level_per_eV_per_atom": 0.34, "unenhanced_sommerfeld_coefficient_mJ_per_K2_per_mol_of_atoms": 0.81, "density_g_per_cm3": 13.56, "volume_Å3_per_atom": 19.18, "magnetic_order": "none", "formation_energy_with_spin_orbit_eV_per_atom": -0.367, "band_gap_with_spin_orbit_eV": 0.0, "states_at_fermi_level_with_spin_orbit_per_eV_per_atom": 0.36, "dimensions_of_bonding": 3, "is_polar": false, "nearest_neighbours_Å": {"Ga–Ga": 2.52, "Au–Ga": 2.59, "Y–Au": 3.06}, "neighbours": {"Y": "12 Au (4 at 3.06, 4 at 3.10 and 4 at 3.48 Å) and 4 Ga at 3.41 Å", "Au1": "2 Ga at 2.70 Å, 5 Au (2 at 2.82, 2 at 2.90 and 1 at 2.91 Å) and 2 Y at 3.10 Å", "Au2": "2 Ga at 2.59 and 2.81 Å, 5 Au at 2.75 to 2.93 Å and 2 Y at 3.06 and 3.48 Å [1 more Au at 3.42 Å]", "Ga": "1 Ga at 2.52 Å, 6 Au (2 at 2.59, 2 at 2.70 and 2 at 2.81 Å) and 2 Y at 3.41 Å"}, "lowest_mixture_of_other_formulas": [{"formula": "YAu4", "space_group": "I4/m", "share_of_atoms": 0.556, "formation_energy_eV_per_atom": -0.62, "structure_is_by_analogy": true}, {"formula": "AuGa", "space_group": "Pnma", "share_of_atoms": 0.444, "formation_energy_eV_per_atom": -0.219, "structure_is_from": "the Materials Project"}], "energy_above_that_mixture_meV_per_atom": 84}, "structure": {"cell": {"a": 10.017, "b": 6.341, "c": 5.469, "beta": 96.22}, "sites": [["Y", "2a", 0, 0, 0], ["Au", "4h", 0, 0.2294, 0.5], ["Au", "8j", 0.2296, 0.2693, 0.2484], ["Ga", "4i", 0.4077, 0, 0.1388]], "relaxed_in": "r²SCAN", "before_relaxation": {"source": "a calculated one from the Alexandria database", "space_group": "C2/m", "cell": {"a": 9.942, "b": 6.639, "c": 5.482, "beta": 98.01}, "sites": [["Y", "2a", 0, 0, 0], ["Au", "4h", 0, 0.2189, 0.5], ["Au", "8j", 0.2256, 0.277, 0.2433], ["Ga", "4i", 0.4093, 0, 0.1569]]}}, "notes_on_the_results": {"notes": ["No lower state came from starting with parallel spins."]}, "run_times": {"relaxation_and_ground_state": ["The learned potential PET-MAD, first guess at the structure, which DFT may not use (9 atoms): 12 s on 4 vCPUs (AMD EPYC).", "r²SCAN single point, 2 runs (9 atoms): 13 s (60 k-points, spin-polarised) and 56 s (216 k-points, light settings) on 4 vCPUs.", "r²SCAN single point, 3 runs (9 atoms): from 8 s (216 k-points, spin-polarised, light settings) to 13 s (576 k-points) on 16 vCPUs, summing to 31 s.", "r²SCAN relaxation, 2 runs (9 atoms): 16 s (245 k-points, 6 steps) and 20 s (576 k-points, 5 steps) on 16 vCPUs (AMD EPYC).", "r²SCAN single point with band energies (9 atoms, 288 k-points, bands at 350 k-points): 19 s on 16 vCPUs (AMD EPYC).", "r²SCAN single point with density of states (9 atoms, 135 k-points, 1,080-point k-mesh for the density of states): 15 s on 16 vCPUs (AMD EPYC).", "r²SCAN+SOC single point with density of states (9 atoms, 135 k-points, 1,080-point k-mesh for the density of states): 45 s on 16 vCPUs (AMD EPYC).", "Together these used 44 vCPU-minutes."]}}